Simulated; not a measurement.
{"formula": "GaAl3P4", "space_group": "P-43m", "property": "point defect", "of": {"defect": "P vacancy"}, "method": {"name": "DD-RSH-CAM supercell at one k-point, with the atoms relaxed from where r²SCAN left them after a search in PBEsol, and corrected for its size, with r²SCAN's changes of energy in a larger supercell of 96 atoms", "program": "VASP 6.6.1, with our DFT code for the band gap and the permittivities, and pydefect 0.10.1 for the correction", "known_error": "Seven anion vacancies' levels were 0.2 eV from measured ones on average; those tests had no larger supercell and no relaxation in the hybrid."}, "notes": ["The remaining notes are on the crystal's structure and ground state.", "The gap in r²SCAN is typically 20 to 30% too narrow, by our tests."], "values": {"host_band_gap_eV": 2.47, "stable_charges": [3, 1, -1], "further_charges_may_be_stable": true, "transition_levels": [{"charges": "+3/+1", "above_valence_band_eV": 0.54, "below_conduction_band_eV": 1.93}, {"charges": "+1/-1", "above_valence_band_eV": 1.7, "below_conduction_band_eV": 0.78}]}, "structure": {"cell": {"a": 5.474}, "sites": [["Ga", "1a", 0, 0, 0], ["Al", "3c", 0, 0.5, 0.5], ["P", "4e", 0.2502, 0.2502, 0.2502]], "relaxed_in": "r²SCAN", "starting_structure": "an ordered model of a disordered alloy, made by putting other elements into a structure from the Materials Project or the Crystallography Open Database and relaxing it with the learned potential PET-OMat"}, "ground_state": {"method": "r²SCAN", "program": "our DFT code", "energy_above_hull_meV_per_atom": 3, "magnetic_order": "none"}, "notes_on_the_results": {"notes": ["Charges from +3 to −3 were calculated, in a supercell of 48 atoms whose images lie 9.5 Å apart. There, at one mean-value k-point, away from Γ, VASP relaxed 19 defect structures with PBEsol, and then, with r²SCAN, the best at each charge that the defect held. A relaxation stops, often at its first step in the second functional, once it is predicted to gain under 4 meV more in the first or 8 meV in the second, and that gain is counted. One that runs out of steps may have up to 50 meV left. The size correction (after Kumagai and Oba) uses a static permittivity of 10.0.", "VASP then relaxed the perfect cell and seven of the defect's structures in DD-RSH-CAM, on the same lattice. The perfect cell's atoms moved by up to 0.01 Å, which gained 0.01 eV, and the defect's structures were given the same moves beforehand. The valence-band top is the perfect cell's highest level, moved by r²SCAN's step from its k-point to the true top, and the gap of 2.5 eV is DD-RSH-CAM's by our DFT code. DD-RSH-CAM's share of exact exchange falls from 100% at short range to 13% at long range, which is the inverse of the crystal's electronic permittivity, and is half way between at 0.4 Å.", "With r²SCAN, VASP also relaxed the states that are stable or nearly so in a larger supercell, of 96 atoms whose images lie 13.4 Å apart, and corrected them likewise. That changed their energies by −0.02 eV at +3, −0.04 eV at +2, −0.06 eV at +1, −0.05 eV at 0, 0.00 eV at −1 and −0.05 eV at −2. DD-RSH-CAM wasn't run in that cell, and its energies at those charges are given the same changes.", "As the Fermi level rises through the gap, the defect's charge goes from +3 to +1, then −1. (+3/+1) lies 0.54 eV above the valence-band top and 1.93 eV below the conduction-band bottom. It takes more than one electron at once, but there the charge +2 lies 0.06 eV higher, so near that a negative U isn't shown. (+1/−1) lies 1.70 eV above the valence-band top and 0.78 eV below the conduction-band bottom. It takes more than one electron at once, but there the charge 0 lies 0.02 eV higher, so near that a negative U isn't shown.", "Counting from the valence-band top, the study from r²SCAN's energies, in HSE06's gap of 2.3 eV, has (+3/+1) at 0.40 eV; (+1/0) at 1.55 eV; (0/−1) at 1.62 eV. That puts (+3/+1) 1.91 eV, (+1/0) 0.77 eV and (0/−1) 0.69 eV below HSE06's conduction-band bottom.", "At a charge of +3, its 3 nearest Al (at first 2.37 Å away) move about 0.55 Å outwards, and its nearest Ga (at first 2.38 Å away) moves about 0.55 Å outwards. At a charge of +1, its 3 nearest Al (at first 2.37 Å away) move about 0.05 Å inwards, and its nearest Ga (at first 2.38 Å away) moves about 0.05 Å outwards. At a charge of −1, its 3 nearest Al (at first 2.37 Å away) move about 0.3 Å inwards, and its nearest Ga (at first 2.38 Å away) moves about 0.4 Å inwards.", "At a charge of −3 it can rearrange, but the best such structure that was found misses being stable by 0.72 eV where it comes nearest: its 3 nearest Al (at first 2.37 Å away) move by 0.4 to 0.7 Å inwards, and its nearest Ga (at first 2.38 Å away) moves about 0.55 Å inwards.", "The defect's own relaxation in DD-RSH-CAM gained 0.01 eV at +3, 0.00 eV at +2, 0.01 eV at +1, 0.01 eV at 0, 0.01 eV at −1, 0.01 eV at −2 and 0.02 eV at −3.", "The following capture's numbers are only for information, and aren't settled, since one of its two states isn't counted as stable. At a charge of −1 the defect can capture a hole from the valence-band top, which frees 1.67 eV. The atoms then move, by 3.7 amu^½ Å in mass-weighted distance, and give 0.52 eV to phonons, so the emission peaks at 1.16 eV. Of that relaxation, 0.05 eV is the correction for the cell's size, mostly for the ions' polarisation beyond it. The motion and its forces are only those within the cell. By the forces that set off that motion, the phonons' mean energy is 29 meV, and so the Huang–Rhys factor is 18. That makes the band 0.29 eV wide at half its height in the cold, and 0.40 eV at 300 K. The two states' parabolas cross 0.65 eV up, which is the classical barrier to capture without light. Any error in DD-RSH-CAM's gap passes into these energies. This capture is at the level (0/−1), 1.67 eV above the valence-band top and 0.80 eV below the conduction-band bottom. That isn't among the levels above, since the state at a charge of 0 misses being stable by 0.02 eV where it comes nearest. In that state, with one unpaired electron and 45% of the atoms' spin on one Ga and two Al, its 3 nearest Al (at first 2.37 Å away) move about 0.2 Å inwards, and its nearest Ga (at first 2.38 Å away) moves about 0.25 Å inwards."]}, "run_times": {"this_property": ["Our DFT code, r²SCAN DFPT permittivity and Born charges with their ground state (8 atoms, 5×5×5 k-mesh, 5×5×5 k-mesh for the density and further k-points of its own for the field's response): 14 s on 4 vCPUs (AMD EPYC).", "Our DFT code, RPA@r²SCAN dielectric matrix at one q-point with its ground state (8 atoms, 4 k-points, 684 empty bands, 150 eV screening cutoff): 8 s on 16 vCPUs (AMD EPYC).", "Our DFT code, DD-RSH-CAM single point (8 atoms, 54 k-points): 11 s on 16 vCPUs (AMD EPYC).", "Our DFT code, DD-RSH-CAM's screened stand-in single point with band energies (8 atoms, 54 k-points, bands at 1 k-point): 16 s on 16 vCPUs (AMD EPYC).", "Our DFT code, r²SCAN single point (8 atoms, 54 k-points): 3 s on 4 vCPUs (AMD EPYC 9R45).", "Our DFT code, HSE06 single point with band energies (8 atoms, 54 k-points, bands at 1 k-point): 11 s on 16 vCPUs (AMD EPYC).", "Our DFT code, r²SCAN single point with band energies (8 atoms, 108 k-points, bands at 4 k-points): 4 s on 4 vCPUs (AMD EPYC).", "Our DFT code, r²SCAN DFPT Γ-point phonons, permittivity and Born charges with their ground state (8 atoms, 5×5×5 k-mesh, 5×5×5 k-mesh for the density and further k-points of its own for the field's response): 39 s on 4 vCPUs (Intel Xeon 6975P-C).", "pydefect, finite-size charge corrections, 34 runs: 1 to 3 s each on 4 vCPUs, summing to 70 s.", "Its runs, timed or not, include those on the perfect crystal, and the semilocal search for the defect's structures."]}}